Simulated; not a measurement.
{"material": "amorphous B₆₁C₃₃H₆ at 1.824 g/cm³", "family": "covalent amorphous films", "design": {"base": "B", "second": "H", "second_percent": 6, "third": "C", "third_percent": 33, "fourth": null, "fourth_percent": 0, "packing": 68}, "nominal_atomic_percent": {"B": 61.0, "C": 33.0, "H": 6.0}, "method": "One cell of this glass, which learned potentials quenched from the melt and DFT then relaxed. One cell's values scatter about the glass's. Springs hindered gas molecules from forming while it was hot, and where there is Si they also hinder any O from bonding to C or H. The density is an input. So fast a quench leaves far more dangling bonds than a real film has, and the composition may really crystallise or unmix. VASP then calculated the cells in r²SCAN+rVV10 at one k-point, without spin. A cell counts as relaxed if no force is over 0.15 eV/Å. A learned potential proposes how the ions follow a strain or a field, and directions in which it slides are pinned. That can leave one cell's modulus a fifth too high. The moduli are Voigt's averages, an upper bound. Neighbours are counted within 0.4 Å of the sum of their covalent radii but not across four-membered rings, and their means are over the atoms other than hydrogen. The mean bond length averages each kind of bond's median, and leaves out bonds to hydrogen. The formation energy is from the elements' crystals and molecules, whose runs had their own cutoff and k-meshes, with no correction. The electrons' responses are plain r²SCAN's. The spectrum is of independent electrons on a finer mesh, with the empty bands raised by HSE06's shift. The index is at 633 nm, from ε∞ in a finite field, with that spectrum's dispersion. A defect's absorption can pull a cell's index below √ε∞.", "check_against_measurements": {"summary": "Against measurements on deposited films, at their measured densities, this method's mean error, and its root-mean-square error in a change, were: Young's modulus 15% high and 31% (9 cases, and 4 with no value); index 31% high and 76% (10 cases, and 7 with no value); dielectric constant κ 4% low and 23% (13 cases, and 1 with no value). Over amorphous materials of all sorts, they were 1% high and 2% for 50 bond lengths, and 1% high and 13% for 53 coordination numbers. The index did no better than predicting no change. No formation energy or thermal conductivity was compared.", "properties": {"Young's modulus": {"bar": "missed, with an error in a change of 31%, against a bar of 22% and 143% for predicting no change", "least_change_taken_as_resolved": "37%"}, "dielectric constant κ": {"bar": "missed, with an error in a change of 23%, against a bar of 15% and 40% for predicting no change", "least_change_taken_as_resolved": "27%"}, "mean bond length": {"bar": "missed, with an error in a change of 2.7% among films, against a bar of 2% and 22% for predicting no change", "least_change_taken_as_resolved": "4%"}, "mean coordination number": {"bar": "missed, with an error in a change of 13% (15% among films), against a bar of 10% and 69% for predicting no change", "least_change_taken_as_resolved": "17%"}}, "failed": {"refractive index": "an error in a change of 76%, against a bar of 3.5% and 18% for predicting no change"}}, "atoms_in_the_cell": {"B": 64, "C": 35, "H": 6}, "density_g_per_cm3": 1.824, "youngs_modulus_gpa": 196.43, "mean_coordination": 4.242, "mean_bond_length_angstrom": 1.666, "formation_energy_ev_per_atom": 0.301, "pressure_gpa": -1.809, "bulk_modulus_gpa": 116.276, "shear_modulus_gpa": 80.607, "failures": [], "structure_from_the_learned_potential": {"cubic_cell_side_angstrom": 10.06, "positions_angstrom": {"B": [[2.427, 3.608, 3.012], [7.529, 5.421, 7.049], [0.1, 3.184, 9.462], [3.104, 0.973, 9.303], [9.148, 2.449, 2.098], [4.768, 2.518, 9.836], [5.991, 0.424, 3.677], [9.231, 8.709, 7.834], [5.906, 4.352, 0.076], [4.578, 1.057, 4.372], [4.246, 2.983, 2.365], [9.192, 0.519, 5.873], [6.077, 1.698, 4.892], [3.573, 2.211, 3.814], [3.555, 5.123, 0.783], [10.039, 7.818, 0.314], [6.872, 1.961, 3.387], [3.488, 8.619, 8.858], [0.309, 1.945, 0.972], [9.104, 8.874, 6.104], [4.789, 6.35, 8.716], [5.692, 0.099, 8.753], [9.604, 3.822, 4.074], [9.225, 1.305, 7.621], [7.378, 3.074, 8.902], [9.715, 9.485, 0.988], [7.5, 8.887, 8.682], [6.414, 9.566, 6.99], [7.122, 0.175, 0.933], [8.934, 6.6, 1.312], [1.463, 2.774, 5.528], [0.814, 4.779, 0.693], [9.802, 1.423, 9.286], [4.705, 5.187, 3.105], [7.67, 8.404, 6.961], [7.787, 2.268, 7.411], [0.949, 3.241, 2.152], [0.082, 9.925, 7.064], [9.301, 8.149, 1.78], [5.428, 3.09, 3.864], [3.915, 3.65, 5.274], [0.495, 2.424, 7.917], [6.735, 1.261, 6.467], [6.036, 1.124, 1.903], [2.447, 3.573, 9.821], [6.512, 6.771, 5.364], [5.416, 3.633, 7.485], [8.001, 1.428, 9.038], [5.932, 6.286, 7.469], [8.337, 4.02, 1.235], [6.083, 3.036, 2.15], [6.227, 5.86, 1.039], [3.119, 2.535, 7.573], [9.217, 1.713, 4.68], [9.313, 3.001, 6.82], [7.562, 7.803, 1.829], [7.551, 9.732, 5.726], [4.969, 0.209, 7.131], [7.968, 0.031, 3.148], [1.548, 0.553, 6.583], [4.881, 1.597, 6.157], [8.313, 4.074, 7.752], [2.313, 6.553, 9.327], [8.702, 2.539, 0.207]], "C": [[3.469, 7.105, 8.384], [6.567, 7.326, 2.946], [6.046, 4.834, 6.769], [4.89, 5.568, 10.056], [5.842, 3.249, 8.981], [4.998, 4.58, 4.521], [9.044, 7.984, 9.133], [2.023, 0.17, 0.137], [7.045, 0.165, 9.44], [4.258, 3.013, 6.66], [5.85, 5.304, 5.437], [1.457, 7.735, 9.934], [3.567, 4.493, 2.235], [5.539, 6.387, 2.43], [9.905, 3.077, 5.297], [4.986, 2.103, 1.294], [7.178, 6.935, 6.775], [9.494, 5.125, 1.43], [6.806, 4.246, 1.353], [7.441, 6.826, 0.561], [7.722, 7.568, 9.467], [3.328, 2.5, 9.155], [2.175, 5.19, 10.008], [8.222, 9.371, 1.744], [9.57, 4.016, 2.587], [8.486, 1.576, 3.309], [6.67, 7.877, 4.204], [4.175, 10.029, 8.629], [1.734, 2.097, 6.967], [9.916, 3.949, 8.057], [0.538, 0.536, 0.357], [7.076, 9.332, 4.264], [2.246, 8.828, 9.791], [2.58, 3.234, 4.542], [1.182, 3.24, 0.564]], "H": [[2.53, 0.312, 1.118], [3.23, 7.133, 7.308], [0.513, 4.762, 7.754], [9.549, 8.103, 5.307], [4.739, 7.079, 2.096], [2.297, 10.054, 5.844]]}}, "structure_relaxed_by_dft": {"cubic_cell_side_angstrom": 10.06, "positions_angstrom": {"B": [[2.419, 3.626, 3.019], [7.531, 5.459, 7.084], [0.082, 3.2, 9.477], [3.06, 0.922, 9.312], [9.194, 2.381, 2.143], [4.753, 2.467, 9.823], [6.0, 0.349, 3.734], [9.194, 8.833, 7.877], [5.89, 4.368, 0.035], [4.568, 0.858, 4.397], [4.329, 2.937, 2.377], [9.082, 0.625, 5.953], [6.027, 1.745, 4.845], [3.625, 2.101, 3.912], [3.544, 5.079, 0.772], [0.007, 7.772, 0.359], [6.909, 1.856, 3.385], [3.427, 8.574, 8.747], [0.41, 1.89, 1.124], [9.099, 8.961, 6.132], [4.798, 6.334, 8.642], [5.611, 0.124, 8.748], [9.656, 3.874, 4.068], [9.221, 1.366, 7.641], [7.354, 3.11, 8.906], [9.635, 9.46, 0.807], [7.421, 8.961, 8.635], [6.389, 9.627, 6.947], [7.1, 0.191, 0.938], [8.968, 6.616, 1.317], [1.495, 2.761, 5.536], [0.835, 4.754, 0.689], [9.822, 1.454, 9.277], [4.737, 5.148, 3.086], [7.669, 8.448, 6.982], [7.783, 2.273, 7.4], [0.918, 3.232, 2.202], [0.096, 10.006, 7.061], [9.322, 8.151, 1.804], [5.544, 3.133, 3.839], [3.946, 3.647, 5.267], [0.513, 2.447, 7.931], [6.717, 1.329, 6.429], [6.048, 1.077, 1.913], [2.441, 3.504, 9.884], [6.5, 6.788, 5.356], [5.386, 3.66, 7.497], [7.988, 1.446, 9.03], [5.975, 6.286, 7.446], [8.393, 4.023, 1.217], [6.134, 2.885, 2.131], [5.949, 6.261, 0.903], [3.133, 2.549, 7.574], [9.186, 1.766, 4.718], [9.335, 3.067, 6.843], [7.65, 7.763, 1.887], [7.526, 9.763, 5.718], [4.93, 0.217, 7.117], [8.072, 10.028, 3.167], [1.581, 0.579, 6.609], [4.885, 1.632, 6.143], [8.282, 4.115, 7.796], [2.292, 6.494, 9.237], [8.703, 2.549, 0.206]], "C": [[3.464, 7.037, 8.29], [6.654, 7.278, 2.991], [6.057, 4.842, 6.763], [4.894, 5.62, 10.04], [5.778, 3.262, 8.979], [5.029, 4.56, 4.503], [9.024, 8.24, 9.259], [1.997, 0.102, 0.1], [6.961, 0.211, 9.439], [4.259, 3.028, 6.666], [5.86, 5.318, 5.428], [1.418, 7.653, 9.791], [3.6, 4.425, 2.232], [5.61, 6.335, 2.441], [9.94, 3.135, 5.302], [4.94, 2.018, 1.296], [7.209, 6.968, 6.771], [9.496, 5.133, 1.379], [6.858, 3.941, 1.234], [7.322, 6.961, 0.521], [7.698, 7.726, 9.494], [3.303, 2.45, 9.159], [2.188, 5.193, 10.048], [8.266, 9.375, 1.707], [9.555, 4.055, 2.603], [8.511, 1.536, 3.33], [6.675, 7.859, 4.221], [4.106, 10.0, 8.578], [1.744, 2.125, 6.987], [9.905, 3.993, 8.112], [0.521, 0.551, 0.329], [7.152, 9.312, 4.243], [2.19, 8.769, 9.658], [2.628, 3.145, 4.526], [1.181, 3.194, 0.604]], "H": [[2.506, 0.143, 1.092], [3.273, 7.048, 7.203], [0.491, 4.811, 7.802], [9.523, 8.171, 5.339], [4.738, 7.03, 2.334], [2.359, 0.023, 5.882]]}}, "run_times": ["melt and quenches on learned NEPs in LAMMPS, and an anneal on PET-MAD-S 1.6, 6 runs (101 to 105 atoms): 2,741 to 2,940 s each on 4 vCPUs (Intel Xeon).", "r²SCAN+rVV10 relaxation in VASP, 6 runs (101 to 105 atoms): 524 to 1,590 s each on 16 vCPUs (AMD EPYC, Intel Xeon).", "r²SCAN response to a field in VASP, 4 runs (101 to 105 atoms): 650 to 1,827 s each on 16 vCPUs (AMD EPYC, Intel Xeon).", "r²SCAN response to a field in VASP (again, by damped steps, as the Born charges had missed their sum rule), with no result: 8,344 s on 16 vCPUs (AMD EPYC).", "r²SCAN+rVV10 force constants in VASP, 2 runs (104 to 105 atoms): 619 to 751 s each on 16 vCPUs (AMD EPYC).", "r²SCAN+rVV10 elastic constants in VASP, 5 runs (101 to 105 atoms): 831 to 1,391 s each on 16 vCPUs (AMD EPYC).", "HSE06 levels in VASP, 4 runs (101 to 105 atoms): 54 to 104 s each on 16 vCPUs (AMD EPYC, Intel Xeon).", "r²SCAN optical spectrum in VASP, 4 runs (101 to 105 atoms): 202 to 369 s each on 16 vCPUs (AMD EPYC, Intel Xeon).", "r²SCAN response to a field in VASP (again, by damped steps, as the Born charges had missed their sum rule) (101 atoms): 5,114 s on 16 vCPUs (AMD EPYC).", "r²SCAN+rVV10 force constants in VASP, with no result, 2 runs: 373 to 518 s each on 16 vCPUs (AMD EPYC).", "r²SCAN+rVV10 elastic constants in VASP, with no result: 250 s on 16 vCPUs (Intel Xeon)."]}